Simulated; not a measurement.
{"formula": "Ti3Ni2Rh", "space_group": "P2/m", "property": "electric field gradients and quadrupole couplings", "method": {"name": "r²SCAN", "program": "our DFT code", "known_error": "In our tests on 74 crystals, 83 quadrupole couplings of various elements lay typically 10% from the measured ones, and within 25% four times in five, though small ones can be far off."}, "notes": ["The gradients are for atoms at rest. Vzz is the tensor's principal value of largest size. A coupling is the size of eQVzz/h, for the isotope's tabulated quadrupole moment Q (Stone, IAEA, INDC(NDS)-0833, 2021). A site's number counts its element's sites in the structure's order.", "The gradient at Ni is less sure than the known error says. In our repeats of gradients over 0.3 × 10²¹ V/m² that passed our other checks, our DFT code's and VASP's sizes differed by over a quarter at 17 of 48 sites of Ni and 12 of 44 of Ir, against 4% of all others."], "caution": "Some of these results are doubtful; see the notes after them.", "structure": {"cell": {"a": 4.505, "b": 2.892, "c": 6.734, "beta": 109.14}, "sites": [["Ti", "1a", 0, 0, 0], ["Ti", "2m", 0.2943, 0, 0.6516], ["Ni", "2n", 0.2368, 0.5, 0.3273], ["Rh", "1e", 0.5, 0.5, 0]], "relaxed_in": "r²SCAN", "starting_structure": "a calculated one from the Alexandria database"}, "values": {"sites": {"Ti1": {"Vzz_1e21_V_per_m2": -1.88, "asymmetry": 0.63, "Vzz_axis": "at 67° to its shortest bond (to Ni)", "isotope": "49Ti", "quadrupole_coupling_size_MHz": 11.2, "highest_NQR_line_MHz": 2.31}, "Ti2": {"Vzz_1e21_V_per_m2": -0.78, "asymmetry": 0.06, "Vzz_axis": "at 82° to its shortest bond (to Ni)", "isotope": "49Ti", "quadrupole_coupling_size_MHz": 4.69, "highest_NQR_line_MHz": 1.0}, "Ni": {"Vzz_1e21_V_per_m2": -1.29, "asymmetry": 0.68, "isotope": "61Ni", "quadrupole_coupling_size_MHz": 5.04, "highest_NQR_line_MHz": 2.71}, "Rh": {"Vzz_1e21_V_per_m2": 6.42, "asymmetry": 0.44}}}, "ground_state": {"method": "r²SCAN", "program": "our DFT code", "energy_above_hull_meV_per_atom": 44, "magnetic_order": "none"}, "notes_on_the_results": {"notes": ["At Ni and Rh, a coarser mesh of k-points may change the gradient by up to a quarter, or by 0.04 × 10²¹ V/m² where it is small."]}, "run_times": {"this_property": ["Our DFT code, r²SCAN single point with electric field gradients, 2 runs (6 atoms): 17 s (2,112 k-points) and 31 s (4,680 k-points) on 16 vCPUs (AMD EPYC)."]}}